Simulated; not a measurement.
{"title": "The residual resistivity of Al3Sc (L12) with H between the sites (begun at the place that a learned potential chose), 2.9 for each 100 of all its sites", "composition, at.%": {"Sc": 24.3, "Al": 72.9, "H": 2.8}, "the perfect crystal": "Al3Sc (L12), Pm-3m (221)", "series": ["The residual resistivity of Al3Sc (L12) with H between the sites (begun at the place that a learned potential chose)", "The residual resistivity of Al3Sc (L12) with defects, about 3 for each 100 of all the crystal's sites", "The residual resistivity of conductors with H between the sites, about 3 for each 100 of all the crystal's sites"], "method": "The Kubo–Greenwood formula, summed by our own script on the levels and velocities of plane-wave PAW DFT in VASP 6.6.1, in r²SCAN, PBEsol and LDA, all on structures that PBEsol relaxed at 400 eV on 2×2×2 k-points. Each method has one self-consistent run on each cell, on 8 other inequivalent k-points, at 400 eV, with a Gaussian smearing of 0.1 eV and the PBE PAW datasets H, Al and Sc_sv. The runs have no spin, and no moments were tried. A periodic cell conducts perfectly by itself, so each one's conductivity, as a mean over directions, was summed with an added scattering rate η of 0.1 to 0.5 eV (a Lorentzian's half width), and fitted to 1/(ρ + aη) + cη. The result is the cells' mean ρ, and the extrapolation is our own. The atoms are at rest, so it leaves out phonons, as well as grain boundaries, surfaces, spin–orbit coupling and localisation beyond the cell.", "structures found by": "Three supercells of different shapes each had 52 Sc and 156 Al sites. In each, 6 H atoms were put at random, but at least 2.1 Å apart, on images of one place. That place is the lowest that the learned potential PET-MAD found for a lone one, by relaxing it from 5 holes and points between neighbours. Each cell was shaken and relaxed on PET-MAD, and PBEsol then relaxed its atoms and its cell. The disorder is frozen in, and wasn't annealed. We didn't calculate whether the crystal would hold so much, or would hold it in this form, so a real film may instead have other defects, clusters or a second phase.", "our tests": "We compared about 680 of our results with about 3 defects for each 100 sites, in PBEsol, with the dilute limit by another method and program, which they needn't match exactly. In hosts with ample carriers, about 530 defects with no spin gave a median of 0.99 times that limit, with four fifths between 0.78 and 1.22 times, and all between 0.3 and 2.5. Another 70 weak scatterers, whose limit is under 5 µΩ·cm, gave 0.8 to 2.3 times, and 34 that were run with spin 0.2 to 1.9. In semimetals and other hosts with few carriers, 46 gave 0.1 to 3.3 times. That leaves out the cases that we call unresolved and ten whose guests lay in another place, and no larger amount was compared. The functionals share these errors, so their spread is no bound on them.", "lab check": "This method narrowly passed its lab check on crystals. r²SCAN (or PBEsol, for three with moments) was off by a factor of 1.32 on average, where our limit for passing is 1.35, against the measured residual resistivities of 21 crystals with 2 to 26% of vacancies or solutes. It gave 0.6 to 1.3 times the measured value, but 3.5 times for one nitride whose perfect crystal is unstable. It put in the right order all ten pairs that differ only in amount, and whose measured values differ by over 20%. None had interstitials or exchanged atoms, and none was of NiAl, TiN, Ru, Mo, Rh or Ir.", "results": {"r²SCAN": {"the residual resistivity, in µΩ·cm": 10.6, "the same from each cell alone, µΩ·cm": [11.6, 9.3, 10.9], "the same from η of 0.2 to 0.6 eV, µΩ·cm": 12.4, "the same for the perfect crystal, which should give zero, µΩ·cm": 0.2, "states at the Fermi level, per eV and atom": 0.3, "the perfect crystal's states there": 0.29}, "PBEsol": {"the residual resistivity, in µΩ·cm": 10.4, "the same from each cell alone, µΩ·cm": [11.4, 9.3, 10.4], "the same from η of 0.2 to 0.6 eV, µΩ·cm": 12.3, "the same for the perfect crystal, which should give zero, µΩ·cm": 0.3, "states at the Fermi level, per eV and atom": 0.33, "the perfect crystal's states there": 0.31}, "LDA": {"the residual resistivity, in µΩ·cm": 10.2, "the same from each cell alone, µΩ·cm": [11.1, 9.3, 10.1], "the same from η of 0.2 to 0.6 eV, µΩ·cm": 12.2, "the same for the perfect crystal, which should give zero, µΩ·cm": 0.3, "states at the Fermi level, per eV and atom": 0.33, "the perfect crystal's states there": 0.31}}, "the methods' range, as % of their mean": 4, "the resistivity over the number of defects for each 100 of all the sites, µΩ·cm": {"r²SCAN": 3.7, "PBEsol": 3.6, "LDA": 3.5}, "each element's rough share of the states at the Fermi level within the atoms' spheres, in r²SCAN, %": {"Sc": 70, "Al": 30, "H": 0}, "cells with as many guests that began elsewhere (each has its own random arrangements)": {"begun at the place that a DFT search chose": {"r²SCAN": {"their mean energy over these cells', eV for each guest": 0.01, "the residual resistivity, in µΩ·cm": 5.5}, "PBEsol": {"their mean energy over these cells', eV for each guest": -0.05, "the residual resistivity, in µΩ·cm": 5.6}, "LDA": {"their mean energy over these cells', eV for each guest": -0.07, "the residual resistivity, in µΩ·cm": 5.6}}}, "the relaxed cells, in PBEsol": {"density, g/cm³": 3.08, "the perfect crystal's density, g/cm³": 3.09, "swelling over the perfect crystal with as many sites, % by volume (unsure by 0.5 points or more)": 0.3, "a guest's mean number of host atoms within 1.25 times its distance from the second nearest": {"Al": 3.0, "Sc": 1.0}, "the largest principal strain of any cell against the perfect crystal, at equal volumes, % (unsure by up to 2 points)": 0.2, "rms move of the atoms from their sites, Å": 0.05, "shortest and typical distance from an atom of the first element to the nearest of the second, Å": {"H–H": [2.34, 5.89], "H–Sc": [1.91, 1.91], "H–Al": [1.83, 1.84], "Sc–Sc": [4.04, 4.07], "Sc–Al": [2.8, 2.87], "Al–Al": [2.71, 2.85]}}, "the first cell": {"vectors, Å": [[-0.005, 8.166, -12.252], [-0.008, 12.25, 8.169], [16.293, -0.01, 0.0]], "atoms, Å": [["H", 2.94, 13.37, 1.13], ["H", 5.2, 11.12, 5.23], ["H", 13.33, 17.45, -2.96], ["H", 9.26, 9.29, -2.95], ["H", 9.27, 5.2, 2.96], ["H", 15.17, 7.02, -2.96], ["Al", -0.01, 10.2, -10.21], ["Al", 2.03, 8.17, -10.2], ["Al", 2.04, 2.04, 0.0], ["Al", 0.12, 6.07, -2.0], ["Al", 2.06, 4.05, -2.04], ["Al", 2.04, 6.11, -4.09], ["Al", 0.0, 6.12, 2.05], ["Al", 2.03, 4.07, 2.05], ["Al", 2.05, 6.12, 0.03], ["Al", 16.28, 10.19, -6.13], ["Al", 2.03, 8.16, -6.13], ["Al", 2.03, 10.2, -8.16], ["Al", 16.28, 10.19, -2.04], ["Al", 2.03, 8.16, -2.04], ["Al", 2.03, 10.2, -4.08], ["Al", 16.26, 10.18, 2.05], ["Al", 2.03, 8.17, 2.05], ["Al", 2.02, 10.2, 0.0], ["Al", 0.02, 10.21, 6.11], ["Al", 2.01, 16.3, -6.12], ["Al", 2.03, 10.18, 4.11], ["Al", 16.28, 14.27, -6.13], ["Al", 2.03, 12.24, -6.12], ["Al", 2.02, 14.28, -8.17], ["Al", 16.28, 14.25, -2.06], ["Al", 2.02, 12.24, -2.04], ["Al", 2.03, 14.28, -4.07], ["Al", 0.01, 14.27, 2.03], ["Al", 1.99, 12.12, 2.09], ["Al", 1.99, 14.33, -0.12], ["Al", 0.01, 2.04, -2.05], ["Al", 2.03, 12.25, 6.14], ["Al", 2.05, 14.27, 4.07], ["Al", 16.26, 18.36, -2.05], ["Al", 2.03, 16.35, -2.06], ["Al", 2.01, 18.38, -4.06], ["Al", 0.01, 6.11, -6.14], ["Al", 2.04, 16.31, 2.03], ["Al", 2.03, 6.13, -8.17], ["Al", 4.06, 10.21, -10.2], ["Al", 6.1, 8.17, -10.2], ["Al", 6.11, 2.06, 0.03], ["Al", 4.06, 6.12, -2.04], ["Al", 6.11, 4.07, -2.04], ["Al", 6.11, 6.13, -4.08], ["Al", 4.07, 6.12, 2.04], ["Al", 6.1, 4.08, 2.04], ["Al", 6.08, 6.12, -0.03], ["Al", 4.06, 10.2, -6.13], ["Al", 6.11, 8.17, -6.12], ["Al", 6.1, 10.21, -8.17], ["Al", 4.07, 10.21, -2.04], ["Al", 6.1, 8.17, -2.04], ["Al", 6.1, 10.22, -4.09], ["Al", 4.06, 10.2, 2.05], ["Al", 6.08, 8.16, 2.03], ["Al", 6.08, 10.21, 0.03], ["Al", 3.95, 10.16, 6.18], ["Al", 6.09, 16.35, -6.13], ["Al", 6.15, 10.17, 3.97], ["Al", 4.06, 14.28, -6.12], ["Al", 6.1, 12.25, -6.13], ["Al", 6.1, 14.29, -8.16], ["Al", 4.06, 14.3, -2.04], ["Al", 6.08, 12.28, -2.04], ["Al", 6.09, 14.3, -4.09], ["Al", 4.19, 14.34, 2.09], ["Al", 6.11, 12.25, 2.05], ["Al", 6.1, 14.3, 0.0], ["Al", 4.08, 2.04, -2.03], ["Al", 6.16, 12.37, 6.18], ["Al", 6.13, 14.3, 4.1], ["Al", 4.06, 18.38, -2.04], ["Al", 6.1, 16.34, -2.04], ["Al", 6.09, 18.39, -4.1], ["Al", 4.07, 6.13, -6.12], ["Al", 6.13, 4.11, -6.12], ["Al", 6.11, 6.13, -8.17], ["Al", 8.14, 10.21, -10.21], ["Al", 10.16, 8.2, -10.21], ["Al", 10.19, 2.03, -0.03], ["Al", 8.14, 6.12, -2.04], ["Al", 10.19, 4.1, -2.05], ["Al", 10.18, 6.12, -4.09], ["Al", 8.03, 6.16, 2.0], ["Al", 10.23, 3.96, 2.0], ["Al", 10.18, 6.09, 0.04], ["Al", 8.13, 10.22, -6.13], ["Al", 10.18, 8.17, -6.13], ["Al", 10.19, 10.21, -8.16], ["Al", 8.02, 10.26, -2.0], ["Al", 10.22, 8.04, -1.99], ["Al", 10.21, 10.26, -4.2], ["Al", 8.16, 10.21, 2.02], ["Al", 10.17, 8.14, 2.05], ["Al", 10.16, 10.19, -0.02], ["Al", 8.12, 10.22, 6.12], ["Al", 10.17, 16.36, -6.11], ["Al", 10.18, 10.2, 4.08], ["Al", 8.13, 14.31, -6.13], ["Al", 10.18, 12.27, -6.14], ["Al", 10.22, 14.34, -8.05], ["Al", 8.13, 14.3, -2.05], ["Al", 10.16, 12.23, -2.05], ["Al", 10.17, 14.3, -4.09], ["Al", 8.13, 14.3, 2.04], ["Al", 10.18, 12.25, 2.03], ["Al", 10.16, 14.28, 0.0], ["Al", 8.18, 2.06, -2.04], ["Al", 10.18, 12.24, 6.12], ["Al", 10.18, 14.29, 4.08], ["Al", 8.14, 18.38, -2.04], ["Al", 10.16, 16.33, -2.04], ["Al", 10.17, 18.38, -4.08], ["Al", 8.15, 6.13, -6.12], ["Al", 10.17, 16.32, 2.04], ["Al", 10.15, 6.12, -8.15], ["Al", 12.24, 10.19, -10.21], ["Al", 14.25, 8.13, -10.22], ["Al", 14.26, 2.04, -0.01], ["Al", 12.26, 6.1, -2.05], ["Al", 14.27, 4.08, -2.06], ["Al", 14.22, 6.06, -4.21], ["Al", 12.21, 6.11, 2.05], ["Al", 14.26, 4.07, 2.04], ["Al", 14.26, 6.12, -0.02], ["Al", 12.24, 10.2, -6.14], ["Al", 14.25, 8.15, -6.14], ["Al", 14.26, 10.19, -8.17], ["Al", 12.17, 10.21, -2.05], ["Al", 14.21, 8.27, -1.99], ["Al", 14.25, 10.2, -4.09], ["Al", 12.21, 10.2, 2.04], ["Al", 14.25, 8.15, 2.05], ["Al", 14.24, 10.21, 0.02], ["Al", 12.21, 10.21, 6.12], ["Al", 14.25, 16.32, -6.13], ["Al", 14.25, 10.2, 4.09], ["Al", 12.24, 14.29, -6.11], ["Al", 14.26, 12.23, -6.12], ["Al", 14.25, 14.28, -8.17], ["Al", 12.2, 14.28, -2.04], ["Al", 14.24, 12.23, -2.04], ["Al", 14.25, 14.28, -4.08], ["Al", 12.21, 14.28, 2.04], ["Al", 14.24, 12.23, 2.05], ["Al", 14.24, 14.25, 0.02], ["Al", 12.23, 2.04, -2.06], ["Al", 14.25, 12.27, 6.1], ["Al", 14.25, 14.28, 4.07], ["Al", 12.09, 18.42, -2.0], ["Al", 14.29, 16.21, -1.99], ["Al", 14.29, 18.41, -4.2], ["Al", 12.19, 6.11, -6.15], ["Al", 14.25, 16.29, 2.02], ["Al", 14.24, 6.1, -8.18], ["Sc", 16.28, 12.24, 8.16], ["Sc", 0.02, 4.06, -4.1], ["Sc", 0.01, 4.08, 0.0], ["Sc", 16.28, 8.14, -8.17], ["Sc", 16.27, 8.13, -4.07], ["Sc", 0.0, 8.17, 0.02], ["Sc", 16.28, 8.14, 4.09], ["Sc", 16.28, 12.23, -8.17], ["Sc", 16.28, 12.23, -4.08], ["Sc", 16.27, 12.22, 0.0], ["Sc", 0.0, 12.25, 4.08], ["Sc", 0.0, 16.32, -4.09], ["Sc", -0.01, 16.32, -0.01], ["Sc", 4.06, 8.17, -12.23], ["Sc", 4.08, 4.08, -4.09], ["Sc", 4.08, 4.08, 0.0], ["Sc", 4.07, 8.17, -8.17], ["Sc", 4.07, 8.17, -4.08], ["Sc", 4.06, 8.17, 0.0], ["Sc", 4.06, 8.15, 4.09], ["Sc", 4.06, 12.24, -8.16], ["Sc", 4.06, 12.25, -4.08], ["Sc", 4.04, 12.27, 0.02], ["Sc", 4.1, 12.22, 4.12], ["Sc", 4.06, 16.33, -4.08], ["Sc", 4.07, 16.36, 0.0], ["Sc", 8.15, 0.01, 0.0], ["Sc", 8.15, 4.09, -4.08], ["Sc", 8.14, 4.08, -0.01], ["Sc", 8.14, 8.17, -8.16], ["Sc", 8.16, 8.19, -4.06], ["Sc", 8.13, 8.15, 0.01], ["Sc", 8.13, 8.19, 4.09], ["Sc", 8.16, 12.27, -8.18], ["Sc", 8.13, 12.27, -4.09], ["Sc", 8.13, 12.25, 0.0], ["Sc", 8.16, 12.25, 4.08], ["Sc", 8.13, 16.34, -4.09], ["Sc", 8.13, 16.33, 0.0], ["Sc", 12.22, 0.01, -0.01], ["Sc", 12.22, 4.08, -4.1], ["Sc", 12.23, 4.07, -0.01], ["Sc", 12.21, 8.16, -8.17], ["Sc", 12.21, 8.16, -4.1], ["Sc", 12.21, 8.15, 0.0], ["Sc", 12.22, 8.16, 4.09], ["Sc", 12.24, 12.24, -8.16], ["Sc", 12.21, 12.24, -4.09], ["Sc", 12.2, 12.24, -0.01], ["Sc", 12.21, 12.24, 4.08], ["Sc", 12.23, 16.35, -4.06], ["Sc", 12.19, 16.32, 0.01]]}, "run_times": ["relaxations with the learned potential PET-MAD, and not DFT, 5 runs (57 to 214 atoms): 27 to 1,505 s each on 4 vCPUs (AMD EPYC).", "PBEsol relaxation, in VASP, 4 runs (208 to 214 atoms): 578 to 1,941 s each on 32 vCPUs (AMD EPYC, Intel Xeon).", "r²SCAN single point with optical matrix elements, in VASP, 6 runs (208 to 214 atoms): 1,644 to 2,534 s each on 32 vCPUs (AMD EPYC, Intel Xeon).", "PBEsol single point with optical matrix elements, in VASP, 6 runs (208 to 214 atoms): 829 to 2,941 s each on 32 vCPUs (AMD EPYC, Intel Xeon).", "LDA single point with optical matrix elements, in VASP, 6 runs (208 to 214 atoms): 901 to 1,704 s each on 32 vCPUs (AMD EPYC, Intel Xeon)."]}